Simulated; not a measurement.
{"formula": "Ba2NdNbO6", "space_group": "C2/m", "property": "lattice thermal conductivity", "of": {"temperature_K": 600}, "method": {"name": "the phonons' Boltzmann equation by relaxation times, with three-phonon and isotope scattering, and wave-like tunnelling between branches, on forces from r²SCAN", "program": "Our DFT code and phono3py 4.13, with our own scripts for the force constants", "known_error": "In our tests near 300 K, some in PBEsol, crystals that were too anharmonic for this method or had imaginary modes came out at 0.3 to 4 times the measured value."}, "notes": ["Wavevectors q are in the reciprocal axes of the conventional cell.", "Our tests of these vibrations against measurement had no crystal with a partly filled 4f shell in the core.", "The remaining notes are on the crystal's structure and ground state.", "Nd is calculated as trivalent, with its 4f electrons held in the core, so their moment and levels are left out. Its PAW file is pslibrary's, regenerated with an added f projector that was set by agreement with VASP.", "The gap in r²SCAN is usually too narrow, but the 4f levels that are left out, above all Pr's and Tb's, can really lie inside a wide gap, and make the real one narrower still."], "caution": "Some of these results are doubtful; see the notes after them.", "structure": {"cell": {"a": 10.483, "b": 6.064, "c": 6.119, "beta": 125.28}, "sites": [["Ba", "4i", 0.2486, 0, 0.7434], ["Nd", "2a", 0, 0, 0], ["Nb", "2d", 0, 0.5, 0.5], ["O", "4i", 0.271, 0, 0.2061], ["O", "8j", 0.0351, 0.2678, 0.3072]], "relaxed_in": "r²SCAN", "starting_structure": "a measured one from the Crystallography Open Database"}, "values": {"conductivity_W_per_m_K": null}, "ground_state": {"method": "r²SCAN", "program": "our DFT code", "energy_above_hull_meV_per_atom": 0, "magnetic_order_without_4f_moments": "none"}, "notes_on_the_results": {"notes": ["The conductivity isn't settled, since the fitted force constants give imaginary phonons, among them one of 15i cm⁻¹ at q = (1/2, 0, 0) (in the Brillouin zone of C2/m), moving the atoms mostly along b, with 49% of its kinetic energy on Ba and 41% on O (38% on O2), so the crystal may be unstable at 0 K in this method, though the error from the fit or the k-points can be as large in a soft mode.", "With the imaginary modes simply left out, phono3py gives 1.1 W/(m K) at 600 K, as a mean over directions, with principal values from 1.0 to 1.1. That is by relaxation times and tunnelling, and without four-phonon scattering. It may be far off, and counts as no value. In our test in DFT, five real crystals with modes of up to 110i cm⁻¹ came out at 0.3 to 1.9 times their measured conductivities.", "The 4f levels that are held in the core, which scatter phonons in a real crystal, are left out. An element's sites are numbered in the order in which the structure lists them.", "A separate calculation of its harmonic spectrum, by frozen waves, found no imaginary mode at its own wavevectors."]}, "run_times": {"this_property": ["Drawing of randomly displaced supercells: 2 s on 4 vCPUs (AMD EPYC).", "Our DFT code, r²SCAN single point, 120 runs: from 11 s (30 atoms, 4 k-points) to 32 s (40 atoms, 2×2×2 k-mesh) on 4 vCPUs (AMD EPYC), summing to 39 min.", "Our DFT code, r²SCAN single point, 26 runs (50 atoms): from 9 s to 17 s (both of those: 2×2×2 k-mesh) on 16 vCPUs (AMD EPYC), summing to 5.5 min.", "Our DFT code, r²SCAN DFPT permittivity and Born charges with their ground state (10 atoms, 4×4×4 k-mesh, 4×4×4 k-mesh for the field's response in a reduced basis, 288-point k-mesh for the sum of the electric susceptibility): 87 s on 16 vCPUs (AMD EPYC).", "phono3py, harmonic phonons, after a fit of force constants to given forces (10 atoms, 990 q-points): 54 s on 16 vCPUs (AMD EPYC).", "phono3py, phonon Boltzmann transport by relaxation times with three-phonon scattering, after a fit of force constants to given forces (10 atoms, 990 q-points): 3.2 min on 16 vCPUs (AMD EPYC).", "Together these used 5.6 vCPU-hours."]}}